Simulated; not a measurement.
{"formula": "C6H18Cl2N2O2Zn", "space_group": "P2_1", "property": "orbital make-up of the electronic states", "method": {"name": "r²SCAN+rVV10, with Löwdin's projections of the states", "program": "our DFT code", "known_error": "In our tests on 61 crystals, our DFT code and VASP agreed within 0.05 eV on a centre and 1 point on a share nine times in ten, but another choice of orbitals often changes a share by 10 to 60% of itself, and typically moves a centre by 0.1 eV, or by 0.3 for an early metal's d and 0.7 for a metal's p."}, "notes": ["Our DFT code projects the states on free atoms' orbitals, made orthogonal by Löwdin's method, and our own script averages over energy, so counts and shares are approximate.", "A shell's centre is the mean energy of the middle 80% of its filled states, over all its element's atoms, and its marks are the means around their 10% and 90% points. Its count includes its share of the bonds, so a formally empty shell has one too.", "What a shell has below the lowest energy that is counted, as in the 2s bands of N, O and F, is left out, so its count can be short.", "In our tests against measurement (in arXiv:1505.05245 and arXiv:2007.11150), r²SCAN put the d states of Zn and Cd 1.6 to 3.2 eV too high.", "Energies are from the valence-band top, and states are counted down to −12 eV, or −17 for Zn 3d. A shell may have gaps between its marks, so its centre is a mean and needn't be a level. Weight in a distant band can pull a mark far out, and the centre too.", "The shares of the highest filled and the lowest empty state are means over any states that are degenerate with them. Those within 0.3 eV can differ, since a flatter band nearby can outweigh that state.", "The remaining notes are on the crystal's structure and ground state.", "In a crystal of molecules, the gap in r²SCAN+rVV10 was typically 35 to 45% narrower than by G₀W₀ in our tests."], "caution": "Some of these results are doubtful; see the notes after them.", "values": {"filled_shells": {"N 2p": {"electrons_per_atom": 2.1, "centre_eV": -6.22, "lower_mark_eV": -7.4, "upper_mark_eV": -3.4}, "H 1s": {"electrons_per_atom": 0.7, "centre_eV": -5.04, "lower_mark_eV": -8.8, "upper_mark_eV": -3.6}, "Zn 3d": {"electrons_per_atom": 10.0, "centre_eV": -4.42, "lower_mark_eV": -5.0, "upper_mark_eV": -2.7}, "C 2p": {"electrons_per_atom": 3.1, "centre_eV": -4.9, "lower_mark_eV": -7.3, "upper_mark_eV": -3.3}, "O 2p": {"electrons_per_atom": 4.8, "centre_eV": -1.83, "lower_mark_eV": -7.2, "upper_mark_eV": -0.1}, "Cl 3p": {"electrons_per_atom": 5.7, "centre_eV": -1.19, "lower_mark_eV": -3.3, "upper_mark_eV": -0.5}}, "shares_within_0.3_eV_of_the_valence_band_top_percent": {"O 2p": 74, "Cl 3p": 10, "Zn 3d": 6, "C 2p": 5, "H 1s": 2, "N 2p": 1, "the rest": 2}, "shares_within_0.3_eV_of_the_conduction_band_bottom_percent": {"H 1s": 25, "Cl 3p": 4, "O 2p": 3, "C 2p": 2, "N 2p": 2, "the rest": 65}, "shares_of_the_highest_filled_state_percent": {"O 2p": 69, "Cl 3p": 14, "Zn 3d": 7, "C 2p": 5, "H 1s": 2, "N 2p": 1, "the rest": 2}, "shares_of_the_lowest_empty_state_percent": {"H 1s": 27, "Cl 3p": 3, "O 2p": 2, "C 2p": 1, "N 2p": 1, "the rest": 66}}, "structure": {"cell": {"a": 6.47, "b": 10.247, "c": 9.597, "beta": 109.22}, "sites": [["N", "2a", 0.0655, 0, 0.3265], ["N", "2a", 0.069, 0.5444, 0.1943], ["H", "2a", 0.0044, 0.681, 0.0241], ["H", "2a", 0.0206, 0.8675, 0.4793], ["H", "2a", 0.0268, 0.6555, 0.5625], ["H", "2a", 0.0379, 0.8968, 0.9671], ["H", "2a", 0.148, 0.89, 0.817], ["H", "2a", 0.1688, 0.6459, 0.7594], ["H", "2a", 0.176, 0.1307, 0.1984], ["H", "2a", 0.1999, 0.4128, 0.3682], ["H", "2a", 0.2159, 0.5666, 0.0293], ["H", "2a", 0.2309, 0.5336, 0.6368], ["H", "2a", 0.2261, 0.9878, 0.556], ["H", "2a", 0.2429, 1.0099, 0.9578], ["H", "2a", 0.267, 0.6959, 0.1636], ["H", "2a", 0.2777, 0.8552, 0.4471], ["H", "2a", 0.3271, 0.4092, 0.2277], ["H", "2a", 0.3252, 0.1357, 0.392], ["H", "2a", 0.3589, 0.0009, 0.2807], ["H", "2a", 0.3766, 0.543, 0.356], ["Zn", "2a", 0.2094, 0.268, 0.7955], ["C", "2a", 0.103, 0.5921, 0.6566], ["C", "2a", 0.1025, 0.9523, 0.8939], ["C", "2a", 0.1464, 0.6286, 0.0949], ["C", "2a", 0.1564, 0.9212, 0.4638], ["C", "2a", 0.2463, 0.073, 0.2976], ["C", "2a", 0.2583, 0.4709, 0.2941], ["O", "2a", 0.0163, 0.1194, 0.7161], ["O", "2a", 0.0285, 0.4208, 0.7961], ["Cl", "2a", 0.3836, 0.2775, 0.6265], ["Cl", "2a", 0.4257, 0.256, 0.0323]], "relaxed_in": "r²SCAN+rVV10", "starting_structure": "a measured one from the Crystallography Open Database"}, "ground_state": {"method": "r²SCAN+rVV10", "program": "our DFT code", "energy_above_hull_meV_per_atom": 242, "magnetic_order": "none"}, "notes_on_the_results": {"notes": ["The rest of the states lies in shells that aren't named, such as most elements' outer s, or in no orbital, as between the atoms. At the conduction-band bottom it is so large that the named shells are a poor description. Most metals' empty p shells aren't projected on, so their neighbours' counts and shares take in part of that weight."]}, "run_times": {"this_property": ["Our DFT code, r²SCAN+rVV10 single point with density of states (62 atoms, 36 k-points, 324-point k-mesh for the density of states): 2.5 min on 16 vCPUs (AMD EPYC)."]}}